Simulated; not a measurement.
{"material": "amorphous SiO₂/largely crystalline HfO₂ with an oxide layer of 75% Ta and 25% Mg", "family": "dipole layers between amorphous silica and largely crystalline hafnia", "design": {"dopant": "Mg", "codopant": "Ta", "share": 75}, "added_cations_1e14_per_cm2": {"Mg": 1.81, "Ta": 5.44}, "method": "Learned potentials made this structure. NEP89 quenched the two films, and PET-MAD relaxed them, and then, with every mass set to 25 u, melted the middle of the stack at 5000 K, held it at 3200 K for 4.5 ps, cooled it to 1400 K in 9 ps and then to 100 K, and relaxed it. r²SCAN at 500 eV (PAW, Γ point, dipole correction) then relaxed it for up to 12 steps, towards 0.12 eV/Å. Atoms tagged 0 stayed where the potentials put them, and those tagged 2 moved as one body. The undoped stacks' and crystalline oxides' values were calculated beforehand in the DFT code, with the same PAW files. A threshold shift is the vacuum step of a blank, which is the same stack with a layer of HfO₂, less this stack's.", "check_against_measurements": "This method missed its check: for six elements, differences between mean shifts were 0.32 V off, where 0.25 was allowed and predicting no change gives 0.44. That supports a large change's direction, and not its size. The other quantities are unchecked.", "limits": "There is no silicon channel, gate metal or fixed charge, and the layer was put at the interface by hand. The potentials have no explicit long-range electrostatics. PET-MAD's energies favour large dipoles more than r²SCAN's do, so it probably exaggerates differences between layers. The slab's free faces can set its gap. The melt's height is fixed by an assumed volume for each oxide, which the added thickness mostly repeats.", "note": "This is one small glass. Its step scatters from glass to glass by 0.6 to 1.2 V, depending on the layer, so only the mean of many is a prediction. A state's shares are as the DFT code divides it among the atoms, and another division would give other shares.", "zero_of_the_shifts": "The blank only adds HfO₂ to HfO₂, which should shift nothing, yet its vacuum step lies 0.26 ± 0.05 V from that of the stack with no layer, for an unknown cause. So the zero of these shifts is unsure by about that much, and those from the blank were mostly more negative than the measured ones. This layer's mean shift is negative from the blank and positive from the stack with no layer, so the calculation doesn't show which way it moves a threshold.", "threshold_shift_of_all_cells_V": {"mean": -0.148, "standard_error": 0.067, "cells": 127, "mean_from_the_stack_with_no_layer": 0.116}, "r2SCAN": {"vacuum_step_hafnia_less_silica_eV": -0.593, "slab_gap_eV": 3.396, "highest_filled_state_shares": {"O": 0.95, "Si": 0.0, "Hf": 0.05, "Ta": 0.0, "Mg": 0.0}, "lowest_empty_state_shares": {"O": 0.38, "Si": 0.01, "Hf": 0.05, "Ta": 0.56, "Mg": 0.0}, "threshold_shift_V": -0.777, "largest_force_left_eV_per_angstrom": 0.104, "dopants": {"Mg": {"effective_coordination_number": 4.35, "oxygen_bond_angstrom": 2.028, "share_of_its_oxygens_on_Si": 0.33, "share_of_its_oxygens_on_Hf": 0.78}, "Ta": {"effective_coordination_number": 4.63, "oxygen_bond_angstrom": 1.91, "share_of_its_oxygens_on_Si": 0.23, "share_of_its_oxygens_on_Hf": 0.69}}, "Si_O_Si_bridges": 43, "oxygens_on_one_Si": 11, "O_O_bonds": 0}, "structure_from_the_learned_potentials": {"cell_angstrom": [10.5, 10.5, 29.0], "elements": "O O Si O O O O Si Si O O Si O O O Si O O Si Si Si O O Si O O O Si O O Si Si O O O O O Si Si O O O Si Si O O Si O O Si O O O O O O O O O Si O Si Si O O O O Si Si O O Si Hf O O O Hf Hf O O O Hf O Hf O Hf Hf O O Hf Hf O O O O Hf O O O O Hf Hf O Hf Hf O O O O O O O O O Hf Hf Hf Hf O O O O O Hf O O Hf O O O O Hf O O O Hf Hf O O O Hf O O O O O Ta O O O O O O O Ta Mg O O Ta Ta Ta O Ta O O O Mg O O", "tags": "1000101110101100011011011111001100111011010100010001010111100101000010001122121211112122222221222112121221121122111212221221111111121222112212211111111111111111111111111", "positions_angstrom": [[9.839, 2.856, 10.21], [0.514, 7.755, 7.85], [7.578, 5.099, 5.888], [5.448, 2.96, 7.242], [9.868, 0.408, 11.103], [6.96, 9.418, 5.671], [8.212, 9.099, 9.394], [9.008, 3.935, 11.099], [2.732, 0.458, 9.349], [1.35, 4.02, 5.304], [8.642, 9.476, 12.935], [0.034, 3.964, 6.288], [1.357, 1.264, 9.649], [1.467, 1.587, 13.467], [3.249, 5.728, 5.534], [6.077, 6.374, 8.142], [7.47, 6.648, 5.314], [9.468, 6.556, 9.164], [10.242, 1.33, 9.851], [3.808, 7.034, 6.298], [5.944, 4.422, 10.442], [7.57, 4.143, 10.377], [5.039, 7.69, 5.47], [6.372, 1.44, 11.874], [0.796, 9.562, 12.847], [7.206, 0.93, 10.547], [5.621, 2.882, 11.587], [6.163, 6.944, 11.838], [6.71, 7.757, 7.575], [0.316, 5.029, 7.48], [7.033, 10.218, 9.426], [4.066, 0.559, 16.628], [4.504, 6.445, 7.672], [2.979, 3.756, 7.375], [8.75, 3.533, 12.636], [3.331, 10.212, 10.69], [10.014, 5.221, 11.322], [4.164, 3.02, 8.199], [8.796, 7.719, 10.083], [7.178, 1.648, 13.275], [4.05, 3.232, 5.051], [1.516, 5.805, 9.736], [5.555, 2.891, 5.636], [9.943, 9.561, 11.975], [9.461, 0.794, 8.482], [3.743, 1.508, 8.608], [9.966, 0.881, 6.953], [5.671, 9.445, 9.825], [0.534, 10.145, 6.64], [2.902, 4.169, 5.784], [2.411, 9.718, 8.38], [6.012, 5.982, 9.671], [6.595, 4.036, 5.124], [5.555, 5.367, 11.826], [0.008, 2.388, 6.676], [5.358, 0.177, 12.187], [4.913, 8.043, 11.743], [1.712, 6.786, 12.148], [10.009, 8.252, 11.03], [0.559, 6.25, 8.491], [9.084, 4.483, 5.723], [4.769, 9.576, 11.138], [1.488, 8.949, 7.294], [4.716, 3.846, 9.496], [8.576, 0.774, 6.143], [6.12, 1.372, 5.461], [6.996, 5.216, 7.424], [7.029, 0.372, 6.397], [1.116, 5.482, 11.308], [2.605, 8.134, 6.408], [6.599, 0.377, 8.022], [6.583, 7.89, 5.951], [1.744, 2.42, 18.711], [5.406, 8.691, 18.97], [6.526, 5.515, 23.94], [1.607, 0.267, 22.134], [5.075, 3.71, 19.863], [2.718, 9.014, 22.416], [9.569, 7.237, 14.745], [9.384, 3.765, 21.936], [9.204, 2.146, 18.094], [5.974, 5.92, 15.167], [7.889, 7.648, 18.068], [8.831, 3.6, 19.538], [4.084, 2.017, 23.905], [3.783, 3.582, 16.459], [0.132, 0.263, 23.522], [4.137, 0.267, 21.94], [9.332, 2.016, 23.896], [2.721, 2.016, 22.425], [7.968, 5.514, 22.413], [9.331, 5.519, 23.892], [6.528, 9.01, 23.941], [0.59, 4.089, 19.147], [1.275, 2.015, 23.949], [5.383, 0.261, 23.526], [4.134, 3.764, 21.941], [8.331, 9.121, 20.351], [5.474, 1.626, 19.473], [6.853, 3.762, 22.134], [4.099, 7.231, 19.715], [5.381, 7.261, 23.519], [3.544, 3.695, 18.531], [5.382, 3.762, 23.526], [7.97, 2.013, 22.418], [6.909, 3.697, 18.83], [7.982, 5.135, 15.491], [1.604, 3.764, 22.135], [5.277, 5.666, 19.909], [6.486, 7.696, 15.886], [9.382, 7.263, 21.929], [6.854, 0.263, 22.131], [1.312, 5.624, 14.764], [6.181, 4.014, 14.247], [9.148, 0.567, 16.75], [0.129, 3.764, 23.524], [7.988, 8.366, 14.404], [2.718, 5.516, 22.419], [1.274, 5.517, 23.943], [9.386, 0.268, 21.934], [0.525, 1.367, 19.803], [4.132, 7.262, 21.935], [6.527, 2.011, 23.945], [4.066, 0.286, 19.831], [8.383, 5.509, 20.224], [3.11, 8.995, 20.302], [9.317, 0.404, 19.755], [8.148, 1.968, 20.391], [4.869, 5.21, 16.564], [7.949, 9.687, 15.849], [9.974, 9.966, 18.129], [0.129, 7.264, 23.516], [0.38, 7.247, 19.448], [1.601, 7.265, 22.124], [4.084, 9.012, 23.891], [7.968, 9.013, 22.411], [1.457, 3.449, 14.031], [1.773, 4.263, 12.196], [6.852, 7.264, 22.124], [1.276, 9.011, 23.941], [8.938, 7.353, 19.726], [9.333, 9.015, 23.886], [4.082, 5.517, 23.896], [2.983, 1.925, 20.312], [2.871, 6.766, 18.057], [7.893, 2.097, 15.849], [1.418, 5.884, 18.825], [4.955, 1.966, 16.614], [2.378, 8.536, 14.596], [7.576, 7.252, 11.087], [5.1, 9.862, 16.66], [10.023, 3.74, 14.832], [10.46, 5.77, 17.247], [3.137, 0.5, 15.317], [9.848, 5.553, 15.558], [4.668, 3.98, 12.994], [7.44, 0.124, 18.094], [3.389, 3.568, 14.425], [2.444, 6.862, 13.881], [1.574, 10.433, 14.357], [6.649, 8.961, 17.504], [4.149, 6.188, 14.033], [7.858, 3.134, 14.311], [3.112, 0.672, 17.982], [6.676, 7.067, 13.412], [2.564, 5.726, 20.325], [6.685, 1.972, 17.858], [0.187, 0.173, 15.48], [1.853, 3.032, 16.627]]}, "structure_after_r2SCAN": {"cell_angstrom": [10.5, 10.5, 29.0], "elements": "O O Si O O O O Si Si O O Si O O O Si O O Si Si Si O O Si O O O Si O O Si Si O O O O O Si Si O O O Si Si O O Si O O Si O O O O O O O O O Si O Si Si O O O O Si Si O O Si Hf O O O Hf Hf O O O Hf O Hf O Hf Hf O O Hf Hf O O O O Hf O O O O Hf Hf O Hf Hf O O O O O O O O O Hf Hf Hf Hf O O O O O Hf O O Hf O O O O Hf O O O Hf Hf O O O Hf O O O O O Ta O O O O O O O Ta Mg O O Ta Ta Ta O Ta O O O Mg O O", "tags": "1000101110101100011011011111001100111011010100010001010111100101000010001122121211112122222221222112121221121122111212221221111111121222112212211111111111111111111111111", "positions_angstrom": [[9.842, 2.827, 10.2], [0.514, 7.755, 7.85], [7.578, 5.099, 5.888], [5.448, 2.96, 7.242], [9.895, 0.376, 11.109], [6.96, 9.418, 5.671], [8.222, 9.071, 9.359], [9.016, 3.915, 11.078], [2.738, 0.453, 9.351], [1.35, 4.02, 5.304], [8.702, 9.379, 12.921], [0.034, 3.964, 6.288], [1.363, 1.256, 9.644], [1.539, 1.508, 13.429], [3.249, 5.728, 5.534], [6.077, 6.374, 8.142], [7.47, 6.648, 5.314], [9.467, 6.532, 9.138], [10.249, 1.304, 9.857], [3.808, 7.034, 6.298], [5.964, 4.386, 10.429], [7.59, 4.128, 10.332], [5.039, 7.69, 5.47], [6.395, 1.393, 11.848], [0.856, 9.488, 12.811], [7.23, 0.877, 10.528], [5.656, 2.84, 11.544], [6.18, 6.904, 11.808], [6.71, 7.757, 7.575], [0.316, 5.029, 7.48], [7.037, 10.18, 9.408], [4.157, 0.429, 16.598], [4.504, 6.445, 7.672], [2.979, 3.756, 7.375], [8.746, 3.51, 12.607], [3.342, 10.187, 10.675], [10.028, 5.197, 11.295], [4.164, 3.02, 8.199], [8.809, 7.7, 10.06], [7.217, 1.578, 13.23], [4.05, 3.232, 5.051], [1.526, 5.791, 9.718], [5.555, 2.891, 5.636], [9.993, 9.511, 11.959], [9.461, 0.794, 8.482], [3.743, 1.508, 8.608], [9.966, 0.881, 6.953], [5.674, 9.401, 9.795], [0.534, 10.145, 6.64], [2.902, 4.169, 5.784], [2.411, 9.718, 8.38], [6.012, 5.973, 9.67], [6.595, 4.036, 5.124], [5.592, 5.318, 11.811], [0.008, 2.388, 6.676], [5.367, 0.142, 12.151], [4.924, 8.004, 11.721], [1.722, 6.719, 12.145], [10.047, 8.232, 10.968], [0.559, 6.25, 8.491], [9.084, 4.483, 5.723], [4.777, 9.535, 11.112], [1.488, 8.949, 7.294], [4.714, 3.842, 9.491], [8.576, 0.774, 6.143], [6.12, 1.372, 5.461], [6.996, 5.216, 7.424], [7.029, 0.372, 6.397], [1.134, 5.433, 11.288], [2.605, 8.134, 6.408], [6.599, 0.377, 8.022], [6.583, 7.89, 5.951], [1.831, 2.305, 18.692], [5.472, 8.516, 18.91], [6.618, 5.381, 23.93], [1.699, 0.133, 22.124], [5.161, 3.576, 19.87], [2.81, 8.88, 22.406], [9.612, 7.12, 14.72], [9.476, 3.631, 21.926], [9.244, 2.024, 18.052], [6.009, 5.81, 15.128], [7.976, 7.524, 18.058], [8.919, 3.472, 19.521], [4.176, 1.883, 23.894], [3.859, 3.45, 16.433], [0.224, 0.129, 23.511], [4.229, 0.133, 21.93], [9.425, 1.882, 23.886], [2.813, 1.882, 22.415], [8.06, 5.38, 22.402], [9.423, 5.385, 23.882], [6.62, 8.876, 23.931], [0.668, 3.956, 19.119], [1.367, 1.881, 23.938], [5.475, 0.127, 23.515], [4.227, 3.63, 21.931], [8.412, 8.989, 20.339], [5.562, 1.475, 19.485], [6.946, 3.628, 22.123], [4.15, 7.09, 19.687], [5.474, 7.128, 23.508], [3.652, 3.554, 18.499], [5.474, 3.629, 23.516], [8.062, 1.88, 22.408], [6.982, 3.566, 18.832], [8.024, 5.002, 15.446], [1.697, 3.631, 22.125], [5.33, 5.526, 19.904], [6.577, 7.555, 15.869], [9.474, 7.129, 21.919], [6.946, 0.129, 22.121], [1.357, 5.531, 14.754], [6.196, 3.898, 14.235], [9.219, 0.444, 16.729], [0.222, 3.63, 23.514], [8.044, 8.255, 14.379], [2.81, 5.382, 22.408], [1.366, 5.383, 23.932], [9.478, 0.134, 21.923], [0.604, 1.24, 19.756], [4.224, 7.128, 21.924], [6.619, 1.877, 23.934], [4.134, 0.161, 19.824], [8.472, 5.37, 20.212], [3.211, 8.86, 20.288], [9.398, 0.266, 19.744], [8.249, 1.835, 20.374], [4.894, 5.111, 16.506], [8.035, 9.553, 15.829], [10.032, 9.84, 18.094], [0.221, 7.13, 23.506], [0.446, 7.144, 19.415], [1.693, 7.131, 22.114], [4.176, 8.878, 23.881], [8.06, 8.879, 22.4], [1.509, 3.356, 14.003], [1.779, 4.191, 12.148], [6.944, 7.13, 22.113], [1.368, 8.877, 23.931], [9.01, 7.217, 19.72], [9.426, 8.881, 23.876], [4.175, 5.383, 23.886], [3.062, 1.803, 20.295], [2.93, 6.633, 18.028], [7.962, 1.971, 15.786], [1.473, 5.765, 18.799], [5.044, 1.838, 16.594], [2.419, 8.448, 14.586], [7.598, 7.234, 11.068], [5.184, 9.724, 16.595], [10.076, 3.635, 14.79], [10.495, 5.634, 17.238], [3.216, 0.42, 15.289], [9.899, 5.438, 15.54], [4.698, 3.918, 12.974], [7.5, -0.008, 18.068], [3.43, 3.47, 14.391], [2.476, 6.776, 13.868], [1.651, 10.353, 14.326], [6.727, 8.823, 17.472], [4.175, 6.084, 13.994], [7.898, 3.057, 14.297], [3.213, 0.538, 17.957], [6.696, 7.0, 13.38], [2.606, 5.605, 20.303], [6.759, 1.834, 17.881], [0.274, 0.101, 15.453], [1.925, 2.928, 16.602]]}, "run_times": ["melt and quench of 2 cells with the learned potential PET-MAD, 64 runs (169 atoms): 2,224 to 4,476 s each on 4 vCPUs (AMD EPYC, Intel Xeon).", "r²SCAN relaxation, 128 runs (169 atoms): 119 to 1,225 s each on 16 vCPUs (AMD EPYC, Intel Xeon).", "HSE06 single point, 4 runs (169 atoms): 440 to 830 s each on 16 vCPUs (AMD EPYC, Intel Xeon)."]}